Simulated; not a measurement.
{"formula": "InAsTe3", "space_group": "P2_1/m", "property": "quasiparticle band gap", "method": {"name": "G₀W₀ from HSE06, without phonons or spin–orbit coupling", "program": "dft", "known_error": "We have no test from so narrow a gap in HSE06, and in our tests on six crystals whose gaps in r²SCAN are too narrow to start from, G₀W₀ from HSE06 without spin–orbit coupling was 0.1 to 0.5 eV wider than the measured gap."}, "notes": ["Spin–orbit coupling on In and Te can narrow the gap by tenths of an eV or more where their p or d states form a band edge, above all a degenerate one.", "The DFT code gives the quasiparticle levels, and our own scripts extrapolate them in plane waves and k-points and interpolate them onto a denser mesh of k-points.", "Coordinates of k are in the reciprocal axes of the conventional cell."], "caution": "Some of these results are doubtful; see the notes after them.", "structure": {"cell": {"a": 7.06, "b": 4.163, "c": 10.237, "beta": 90.63}, "sites": [["In", "2e", 0.086, 0.25, 0.3245], ["As", "2e", 0.4047, 0.25, 0.702], ["Te", "2e", 0.0841, 0.25, 0.8425], ["Te", "2e", 0.4321, 0.25, 0.1567], ["Te", "2e", 0.7456, 0.25, 0.4979]], "relaxed_in": "r²SCAN+rVV10", "starting_structure": "a calculated one from the Alexandria database"}, "values": {"band_gap_eV": 0.12, "gap_type": "indirect", "valence_top_at": "near k = (0.12, 0.23, −0.39)", "conduction_bottom_at": "zone-boundary point k = (0.5, 0, 0)", "least_direct_gap_eV": 0.54, "least_direct_gap_at": "near k = (0.5, 0.03, 0)", "numerical_error_eV": 0.09, "quasiparticle_weight_at_valence_top": 0.76, "quasiparticle_weight_at_conduction_bottom": 0.78, "gap_between_the_same_states_in_HSE06_eV": 0.1, "gap_between_the_same_states_with_bare_exchange_eV": 3.5, "band_gap_with_spin_orbit_eV": null}, "ground_state": {"method": "r²SCAN+rVV10", "program": "dft", "energy_above_hull_meV_per_atom": 25, "band_gap_eV": 0.0, "band_gap_with_spin_orbit_eV": 0.0, "magnetic_order": "none"}, "notes_on_the_results": {"notes": ["On 36 k-points, with the screening and the empty bands cut off at 100 eV, G₀W₀'s gap is an unconverged 0.11 eV. Extrapolating the mesh, from 18 and 36 points, changes that by −0.03 eV. Extrapolating the basis, by runs with harder PAW files and cutoffs of up to 260 eV on a coarser mesh, and by a remainder that is fitted to higher cutoffs in small cells, changes it by +0.04 eV. An edge lies between the mesh's points, where the correction is interpolated. The numerical error is about ±0.09 eV, mostly from carrying the basis's effect from the coarser mesh to the edge states.", "A gap as narrow as HSE06's screens too strongly, and one step of GW from it is unreliable.", "The gap with spin–orbit coupling isn't given. The coupling's effect is taken from r²SCAN's band edges, and without a hybrid the crystal has hardly any gap.", "The remaining notes are on the crystal's structure and ground state.", "The ground state's bands, in r²SCAN+rVV10, touch or overlap only slightly, and that functional can close a real gap.", "Spin–orbit coupling takes the ground state's density of states at the Fermi level from 0.02 to 0.06 per eV per atom."]}, "run_times": {"this_property": ["G₀W₀@HSE06 quasiparticle energies with their ground state, 4 runs (10 atoms): from 54 s (2 k-points, 819 bands, 105 eV screening cutoff) to 2.1 min (2 k-points, 2,948 bands, 260 eV screening cutoff) on 16 vCPUs (AMD EPYC), summing to 5.6 min.", "G₀W₀@HSE06 quasiparticle energies with their ground state (10 atoms, 36 k-points, 759 bands, 100 eV screening cutoff): 44 s on 60 vCPUs (Intel Xeon).", "G₀W₀@HSE06 quasiparticle energies with their ground state (10 atoms, 2 k-points, 759 bands, 100 eV screening cutoff): 56 s on 4 vCPUs (AMD EPYC).", "r²SCAN+rVV10 single point with band energies (10 atoms, 72 k-points, bands at 15 k-points): 14 s on 4 vCPUs (AMD EPYC).", "r²SCAN single point, 2 runs (10 atoms): 14 s (36 k-points) and 34 s (126 k-points) on 4 vCPUs (Intel Xeon).", "r²SCAN single point with band energies, 3 runs (10 atoms, 72 k-points): from 7 s (bands at 17 k-points) to 66 s (bands at 151 k-points) on 4 vCPUs, summing to 1.8 min.", "Together these used 2.5 vCPU-hours."]}}